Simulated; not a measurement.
{"formula": "CsYCdSe3", "space_group": "Cmcm", "property": "point defect", "of": {"defect": "In on Cd's site"}, "method": {"name": "r²SCAN+rVV10 supercell at one k-point, searched from several starting structures in PBEsol, corrected for its size, and set against HSE06's band edges", "program": "VASP 6.6.1, with our DFT code for the band edges and the permittivity, and pydefect 0.10.1 for the correction"}, "notes": ["Charges from +1 to −1 were calculated, in a supercell of 48 atoms whose images lie 10.2 Å apart. There, at one mean-value k-point, away from Γ, VASP relaxed twelve defect structures with PBEsol, and then, with r²SCAN+rVV10, the best at each charge that the defect held. A relaxation stops, often at its first step in the second functional, once it is predicted to gain under 4 meV more in the first or 8 meV in the second, and that gain is counted. One that runs out of steps may have up to 50 meV left. The size correction (after Kumagai and Oba) uses a static permittivity of 7.0 to 13.3 by axis.", "The remaining notes are on the crystal's structure and ground state.", "The gap in r²SCAN+rVV10 is typically 20 to 30% too narrow, by our tests."], "caution": "Some of these results are doubtful; see the notes after them.", "structure": {"cell": {"a": 4.247, "b": 15.82, "c": 11.094}, "sites": [["Cs", "4c", 0, 0.2571, 0.25], ["Y", "4a", 0, 0, 0], ["Cd", "4c", 0, 0.5431, 0.25], ["Se", "4c", 0, 0.9407, 0.25], ["Se", "8f", 0, 0.379, 0.5444]], "relaxed_in": "r²SCAN+rVV10", "starting_structure": "a measured one from the Crystallography Open Database"}, "values": {"host_band_gap_eV": 3.14, "stable_charges": null, "transition_levels": [{"charges": "+1/0", "above_valence_band_eV": null, "below_conduction_band_eV": null}, {"charges": "0/-1", "above_valence_band_eV": null, "below_conduction_band_eV": null}], "formation_energy_with_fermi_level_at_valence_band_top_eV": {"+1": -1.27, "0": null, "-1": 3.57}, "formation_energy_with_fermi_level_in_mid_gap_eV": null, "growth_for_these_energies": {"favours_the_defect": "most", "chemical_potentials_from_elements_at_0_K_eV": {"In": 0.0, "Cd": -0.13}, "in_equilibrium_with": ["elemental In", "solid CsInSe₂ from the Materials Project", "solid CsY₃Se₅ (structure by analogy)"]}, "unpaired_electrons": {"+1": 0, "0": 1, "-1": 0}}, "ground_state": {"method": "r²SCAN+rVV10", "program": "our DFT code", "energy_above_hull_meV_per_atom": 0, "magnetic_order": "none"}, "notes_on_the_results": {"notes": ["Aligned by the mean electrostatic potential, HSE06's valence-band top lies 0.28 eV below r²SCAN+rVV10's, and its conduction-band bottom 0.19 eV above r²SCAN+rVV10's, whose gap is 2.66 eV with the supercell's settings. Unless it is said below, a deep level stays put while those edges move, so its depth changes by that edge's shift.", "The charges' crossing (+1/−1) lies 2.42 eV above the valence-band top.", "At a charge of +1, it has 4 Se at 2.53 to 2.60 Å, where Cd had 4 Se at 2.59 to 2.67 Å. At a charge of −1, it has 4 Se at 2.86 to 2.97 Å, where Cd had 4 Se at 2.59 to 2.67 Å, and lies 0.9 Å off the site. At a charge of 0 the defect has the localised electron. 35% of its orbital is on one In, with 45% in all on three Se nearby. The In's 4 bonds to Se, of 2.53 to 2.60 Å, lengthen by between 0.17 and 0.20 Å. The In moves 0.34 Å relative to those neighbours.", "The following capture's numbers are only for information, and aren't settled, since the energy of one of its two charges isn't. At a charge of 0 the defect can capture a hole from the valence-band top, which frees 2.23 eV. The atoms then move, by 6.5 amu^½ Å in mass-weighted distance, and give 0.95 eV to phonons, so the emission peaks at 1.29 eV. Of that relaxation, 0.18 eV is the correction for the cell's size, mostly for the ions' polarisation beyond it. The motion and its forces are only those within the cell. By the forces that set off that motion, the phonons' mean energy is 17 meV, and so the Huang–Rhys factor is 55. That makes the band 0.30 eV wide at half its height in the cold, and 0.53 eV at 300 K. The two states' parabolas cross 0.44 eV up, which is the classical barrier to capture without light. Any error in HSE06's gap passes into these energies.", "At a charge of 0 the electron is loosely trapped. In our tests such ones came out up to 1.1 eV deeper than in HSE06, so that charge's energy and levels aren't settled. That charge may be the lowest in mid-gap, so the energy there isn't settled.", "These numbers aren't settled, and are only for information. The charges that came out stable are +1, 0 and −1. With the Fermi level at the valence-band top, the formation energy came out at 0.96 eV at a charge of 0. A localised carrier's energy is from an orbital of the distorted cell without it, and moves with its band edge from r²SCAN to HSE06. Counted from the valence-band top, the runs put the level (+1/0) at 2.23 eV and the level (0/−1) at 2.61 eV. In mid-gap the formation energy came out at 0.30 eV.", "With the Fermi level less than 1.27 eV above the valence-band top its energy is below zero, so it would form until it had pushed the Fermi level back.", "Only the nearest neighbours are listed, so longer bonds may be left out. HSE06 often makes so wide a gap too narrow, by a few tenths of an eV or, in the widest, by over 2 eV, so levels may lie further from one edge or both than is given, and one just inside the true gap may be missed. The edges' error also passes into the formation energies of charged states, and of those with a shallow or localised carrier."], "on_the_method": {"known_error": "Twenty donors' levels were 0.15 eV from measured ones on average, but the seven deeper than 0.1 eV were 0.4 off and the worst 1.4; formation energies were 0.5 eV off for Schottky and Frenkel pairs, nearly all in halides, and a like calculation of neutral oxygen vacancies was 0.8 eV off."}}, "run_times": {"this_property": ["Our DFT code, r²SCAN single point, 2 runs (12 atoms): 15 s (24 k-points) and 19 s (120 k-points) on 4 vCPUs (AMD EPYC).", "Our DFT code, r²SCAN single point with band energies (12 atoms, 24 k-points, bands at 49 k-points): 9 s on 16 vCPUs (Intel Xeon).", "Our DFT code, r²SCAN single point with band energies (12 atoms, 24 k-points, bands at 8 k-points): 12 s on 4 vCPUs (AMD EPYC).", "Our DFT code, HSE06 single point with band energies (12 atoms, 24 k-points, bands at 1 k-point): 77 s on 16 vCPUs (AMD EPYC).", "Our DFT code, r²SCAN single point with band energies (12 atoms, 81 k-points, bands at 4 k-points): 21 s on 4 vCPUs (Intel Xeon).", "Our DFT code, r²SCAN DFPT Γ-point phonons, permittivity and Born charges with their ground state (12 atoms, 40 k-points, further k-points of its own for the field's response): 59 s on 16 vCPUs (AMD EPYC).", "pydefect, finite-size charge corrections, 16 runs: 1 to 3 s each on 4 vCPUs, summing to 33 s.", "Its runs, timed or not, include those on the perfect crystal, and any on an element, but not those behind its hull of competing phases."]}}